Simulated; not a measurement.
{"formula": "EuAg", "space_group": "Pnma", "property": "magnetic ordering temperature, exchange couplings and magnons", "method": {"name": "r²SCAN+U (U = 5.4 eV on Eu) linear response, with a classical Monte Carlo", "program": "The DFT code and UppASD 6.0.2"}, "notes": ["These values belong to the calculated collinear order, which may well not be the real one, and another order would have others.", "The spins are turned slightly, with all the electrons free to relax, and the energy is mapped on E = −Σ J e·e over pairs of unit vectors, so a positive J favours parallel spins.", "The model leaves out anisotropy, which can hold a collinear order against a small gain.", "The Curie–Weiss temperature is much rougher than an ordering temperature, and can have the wrong sign where couplings compete.", "A coupling's neighbours are the number of such pairs that an atom of its first site has, on average.", "The remaining notes are on the crystal's structure and ground state.", "r²SCAN puts Eu's filled 4f levels too high, which narrows the gap of a compound of divalent Eu or closes it, and its volume can be 5% too small.", "r²SCAN can choose the wrong magnetic order in a metal."], "caution": "Some of these results are doubtful; see the notes after them.", "values": {"curie_temperature_K": null, "mean_field_temperature_K": null, "curie_weiss_temperature_K": 90, "model_keeps_the_order": false, "magnon_bandwidth_meV": null, "mean_spins_with_what_they_induce_μB": {"Eu": 7.38}, "chief_couplings": [{"pair": "Eu–Eu", "distance_Å": 4.04, "neighbours": 2, "J_meV": 4.38}, {"pair": "Eu–Eu", "distance_Å": 4.04, "neighbours": 4, "J_meV": 1.93}, {"pair": "Eu–Eu", "distance_Å": 4.24, "neighbours": 2, "J_meV": 1.58}, {"pair": "Eu–Eu", "distance_Å": 4.71, "neighbours": 2, "J_meV": 0.49}, {"pair": "Eu–Eu", "distance_Å": 5.85, "neighbours": 2, "J_meV": 2.21}, {"pair": "Eu–Eu", "distance_Å": 5.85, "neighbours": 2, "J_meV": 1.2}, {"pair": "Eu–Eu", "distance_Å": 6.15, "neighbours": 2, "J_meV": -0.47}, {"pair": "Eu–Eu", "distance_Å": 6.15, "neighbours": 2, "J_meV": 0.43}, {"pair": "Eu–Eu", "distance_Å": 7.79, "neighbours": 2, "J_meV": -0.42}, {"pair": "Eu–Eu", "distance_Å": 7.79, "neighbours": 4, "J_meV": -0.07}, {"pair": "Eu–Eu", "distance_Å": 8.58, "neighbours": 2, "J_meV": 0.59}]}, "structure": {"cell": {"a": 7.97, "b": 4.714, "c": 6.145}, "sites": [["Eu", "4c", 0.1792, 0.25, 0.1317], ["Ag", "4c", 0.0359, 0.25, 0.6267]], "relaxed_in": "r²SCAN", "starting_structure": "a measured one from the Crystallography Open Database"}, "ground_state": {"method": "r²SCAN", "program": "dft", "energy_above_hull_meV_per_atom": 0, "magnetic_order": "ferromagnetic"}, "notes_on_the_results": {"notes": ["Europium's couplings are weak, so they can be sensitive to the PAW data, to the U, and to the orbitals on which that acts, which here are orthogonalised pseudo-atomic ones.", "In this calculation it is a metal. The moment on Ag (0.12 μB) counts as induced, and not as a spin. Induced moments are by Hirshfeld's partitioning.", "All of one atom's couplings add up to: Eu +23.3 meV. The model fades them out between 12 and 24 Å, and each sum is of the faded ones, though the chief couplings are given whole.", "Cooled in UppASD, the model ends in a spiral with a period of about 21 Å, 2.0 meV per spin below this order. That gain is 14.6% of the cooled state's energy. In that state the Eu–Eu pairs at 4.04 Å that are parallel in this order have a mean cosine of +0.77, and the Eu–Eu pairs at 11.26 Å that are parallel in this order have a mean cosine of −0.94.", "In a classical Monte Carlo (UppASD) the cooled state orders at 82 K, against 104 K in mean field. Since that state isn't the collinear order that was calculated, neither of its temperatures is given as a value. Couplings from small turns may not hold so far from the calculated order, so they suggest only that turning some spins would lower it.", "The response is on a k-mesh of 550 points, with a smearing of 0.1 eV.", "A metal's distant couplings converge slowly. In our test on 142 metals of up to 16 atoms, by the force theorem, a k-mesh 1.5 times as fine, with the couplings faded out by 36 Å, changed the mean-field temperature by a median 1%. It changed those stiffnesses and magnon speeds that we would give as values by a median 3%, and one in ten by over 14%, and it reversed the order's stability against small turns in 9 of the metals."]}, "run_times": {"this_property": ["r²SCAN+U single point (8 atoms, 72 k-points, spin-polarised, light settings): 19 s on 4 vCPUs (AMD EPYC).", "r²SCAN+U single point with exchange couplings (8 atoms, 550 k-points, spin-polarised): 11 min on 16 vCPUs (Intel Xeon).", "UppASD, classical Heisenberg Monte Carlo temperature scan with the model's ground state (4 spins and 1,988 couplings per cell, supercells of some thousands of spins): 10 min on 2 vCPUs (AMD EPYC).", "Together these used 3.3 vCPU-hours."]}}